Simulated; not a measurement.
{"material": "amorphous Si₆₃Ge₂₅Zr₁₂ oxide", "nominal_atomic_percent": {"Ge": 8.33, "O": 66.67, "Si": 21.0, "Zr": 4.0}, "how_its_cells_were_made": "The learned potential PET-MAD-S 1.6 cooled 6 melts of about 100 atoms (starting temperature 4100 to 4300 K) at 91 to 95 K/ps, with its pressure corrected to DFT's, to 45% of their starting temperature, and then to 300 K in a few ps. VASP, in r²SCAN+rVV10 without spin, then relaxed each glass's atoms and volume at 0 K. Springs kept the hot anions from pairing. So fast a quench leaves more disorder than a real glass has, and the composition may really crystallise or unmix.", "cell": "Number 2 of 6. One cell's values scatter about the glass's.", "atoms_in_the_cell": {"Ge": 9, "O": 68, "Si": 21, "Zr": 4}, "structure": {"method": "A learned potential's quench, last relaxed in r²SCAN+rVV10 by our DFT code.", "cubic_cell_side_angstrom": 11.373, "positions_angstrom": {"Ge": [[5.3, 0.55, 4.79], [9.86, 10.39, 5.88], [4.52, 7.44, 9.84], [1.57, 1.69, 3.57], [3.43, 1.19, 7.57], [6.55, 7.4, 2.13], [6.19, 5.52, 4.64], [4.45, 9.26, 0.87], [7.69, 7.42, 10.67]], "O": [[3.93, 4.88, 1.69], [0.84, 6.93, 10.0], [10.79, 4.95, 4.61], [4.51, 0.83, 3.31], [1.23, 5.31, 2.31], [8.36, 3.16, 3.77], [8.72, 10.32, 4.28], [10.92, 5.66, 8.17], [8.86, 10.79, 7.2], [6.13, 5.43, 7.9], [2.17, 4.33, 0.23], [0.2, 2.53, 4.21], [7.86, 3.07, 6.37], [10.1, 9.1, 11.3], [6.91, 0.22, 8.65], [10.46, 3.22, 6.6], [9.04, 6.87, 7.06], [7.79, 5.69, 5.25], [1.18, 7.55, 7.32], [1.68, 9.64, 5.71], [9.1, 1.81, 8.34], [9.46, 0.96, 2.84], [1.29, 0.4, 2.46], [5.96, 1.36, 10.9], [9.14, 11.17, 9.95], [4.86, 4.21, 10.6], [5.03, 7.69, 1.38], [10.64, 4.48, 10.84], [0.31, 7.66, 1.46], [10.59, 9.81, 2.46], [5.91, 3.81, 4.73], [5.92, 10.27, 4.96], [8.46, 10.6, 1.22], [2.85, 2.79, 7.89], [9.29, 3.04, 1.31], [10.01, 5.62, 1.51], [4.26, 7.26, 8.12], [6.87, 1.31, 4.83], [0.99, 10.21, 0.51], [6.23, 2.7, 8.72], [4.27, 9.03, 10.47], [8.93, 6.74, 9.65], [7.62, 8.42, 5.7], [3.28, 0.58, 0.69], [9.46, 7.34, 4.23], [7.06, 8.75, 3.11], [7.87, 7.22, 1.01], [7.02, 1.73, 2.02], [5.27, 6.64, 5.64], [10.59, 8.86, 6.14], [5.69, 10.4, 1.19], [7.62, 9.14, 10.44], [6.14, 6.74, 10.18], [11.17, 0.14, 5.7], [6.27, 5.92, 2.96], [8.7, 4.44, 8.34], [4.34, 0.73, 8.96], [7.95, 4.66, 11.11], [1.98, 0.22, 7.42], [2.21, 0.84, 4.95], [4.57, 1.08, 6.27], [3.04, 9.64, 1.83], [0.87, 7.4, 4.62], [3.45, 6.43, 10.79], [1.99, 5.21, 8.4], [3.83, 4.93, 6.7], [2.52, 2.92, 2.76], [1.49, 4.03, 5.99]], "Si": [[7.24, 2.87, 4.91], [0.93, 6.42, 8.47], [1.41, 11.22, 5.95], [2.51, 4.21, 7.23], [9.3, 10.77, 2.61], [8.47, 2.23, 2.44], [9.37, 5.95, 8.31], [4.88, 6.08, 7.13], [2.42, 4.3, 1.95], [9.36, 4.45, 0.51], [9.07, 3.11, 7.39], [0.03, 3.68, 5.35], [3.74, 4.97, 0.04], [2.19, 10.98, 1.34], [8.81, 10.06, 11.08], [8.56, 7.08, 5.54], [0.78, 8.3, 5.93], [5.83, 1.25, 9.32], [7.2, 9.44, 4.54], [8.51, 0.32, 8.54], [11.26, 9.17, 1.07]], "Zr": [[5.26, 0.93, 1.34], [6.58, 4.41, 9.57], [11.01, 6.45, 3.36], [0.46, 5.84, 0.26]]}}, "density": {"method": "The volume that VASP's r²SCAN+rVV10 gave after the learned potential's quench.", "known_error": "It was 4% from the measured density (root mean square) in 45 oxide glasses and dense films.", "g_per_cm3": 3.04}, "thermal_conductivity": {"method": "Calculated by the harmonic theory of Allen and Feldman, in r²SCAN+rVV10 without spin, by our plane-wave PAW DFT code. That relaxed the cell's atoms again at its volume, to 0.003 eV/Å, and found its force constants by perturbation theory, at 500 eV and Γ. They were interpolated to 4×4×4 wavevectors, with the long-ranged forces of the Born charges. A mode's diffusivity sums its couplings to the others by the heat flux, and we gave that sum's delta function a Gaussian's standard deviation of 1.3 meV, which is four spacings of the lower half of the modes. The modes have Bose–Einstein statistics, and the structure is frozen at every temperature. Anharmonicity, the long free paths of sound waves, any electrons' heat and a film's interfaces are left out.", "known_error": "It usually reads low, and it failed its check on films. For about 55 bulk oxide glasses at room temperature, it gave a median 0.8 of the measured value, and 0.65 to 1.1 for eight in ten. About a quarter of those were measured as diffusivities, which we multiplied by our own heat capacities. For 19 oxide and nitride films the median was 0.8 too, but that range was 0.5 to 1.6, and it predicted the changes between one laboratory's films no better than assuming none. In–Zn and In–Ga–Zn oxides read 0.45 to 0.75, and no oxide of Hf or Zr could be checked. Other temperatures are nearly unchecked, and the cold values can be much lower still, as Si₃N₄'s was at 100 K.", "at_300_k_w_per_m_k": 0.718, "along_x_y_and_z_at_300_k_w_per_m_k": [0.634, 0.793, 0.727], "by_temperature_w_per_m_k": {"100 K": 0.411, "150 K": 0.539, "200 K": 0.62, "250 K": 0.676, "300 K": 0.718, "400 K": 0.777, "500 K": 0.814, "600 K": 0.839}}, "dielectric_response": {"method": "Perturbation theory in r²SCAN+rVV10 by our DFT code, on a shifted 2×2×2 mesh, with the ions' part from the harmonic modes at Γ. One soft mode can dominate that part in a cell.", "known_error": "These weren't themselves checked against measurements. In 356 oxide cells both constants were a median 2% above those of a method in VASP, whose static constant erred by about 25% against measured oxides. That one was 1.6 to 1.8 times too high for five of nine films with much La or Zr, and only 0.4 to 0.6 of the four highest measured constants, those of Nb₂O₅, SrTa₂O₆, LaLuO₃ and a bismuth borate.", "electronic_dielectric_constant": 2.55, "static_dielectric_constant": 5.53, "mean_born_charges_e": {"Ge": 3.31, "O": -1.72, "Si": 3.32, "Zr": 4.44}}, "run_times": ["r²SCAN+rVV10 relaxation, perturbation theory with a field and Allen–Feldman sums in our DFT code (102 atoms): 527 s on 16 vCPUs (AMD EPYC)."]}